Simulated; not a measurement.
{"property": "capture of carriers at a defect's level", "host": "silicon", "formula": "Si", "space_group": "Fd-3m", "defect": "a vacancy of Si", "symbol": "v_Si", "level": "(-1/-2)", "series": ["Capture at the levels of v_Si in silicon", "Capture at the (-1/-2) level of v_Si in silicon, alone and with a neighbouring defect", "Capture at the (-1/-2) level of defects on a site of Si in silicon", "Capture at the (-1/-2) level of a vacancy on a group-IV site, in several hosts"], "method": "Every value is calculated by DFT, and not measured, in our plane-wave PAW DFT code. Each is under its method's name: the screened hybrid HSE06; DD-r²SCAN, which is r²SCAN with a share of 1/ε∞ = 0.089 of unscreened exact exchange; the middle-range hybrid HISS; or plain r²SCAN, whose gap is too narrow. The cell has 216 sites, on r²SCAN's lattice, with a shifted 2×2×2 k-mesh and smooth cutoffs centred on 300 eV (HSE06, DD-r²SCAN, HISS and r²SCAN). Each charge's start came from a search of many sites, shapes and spins in r²SCAN and HSE06, on an earlier build. HSE06 relaxed those starts. To find two states that a downhill path joins, one charge's structure is then given the other charge and relaxed. Each method relaxed both states at those spins, and followed each along the line through the minima, with closed shells kept unpolarised. Lower electronic states were searched for at both minima's structures, and not at the other points. The points take a looser SCF tolerance than the default, which moved a test's energy by under 0.2 meV. Where the carrier leaves its orbital on the defect, the difference of the two curves is extended as a straight line. Levels have Kumagai and Oba's correction (Phys. Rev. B 89, 195205), and count from that method's own band edges. Cross-sections follow Alkauskas, Yan and Van de Walle (Phys. Rev. B 90, 075202), on each method's anharmonic curves. All take HSE06's electron–phonon coupling with the bands within 26 meV of the edge, uncorrected for the cell's charge, and a point charge's Sommerfeld factor at HSE06's harmonic mean mass. That analysis is by our own code. There is no spin–orbit coupling, dispersion term, vibrational entropy or narrowing of the gap by vibrations.", "lab_check": {"result": "This kind missed most of the marks that were set before it was compared with measurements. Only its levels passed. The figures are HSE06's, mostly for Si, Ge and GaN, and no gate oxide or silicon nitride was checked.", "levels": "Passed in HSE06 and DD-r²SCAN, and missed in the other two. 55 of 57 were found, and missed by 0.13 eV on average (10% of the gap), and by up to 0.67. DD-r²SCAN's missed by 0.13, HISS's by 0.18 and r²SCAN's by 0.28. Differences within a host missed by 0.14 eV, which is 90% of their mean size, though those over 0.2 eV had the right sign in 93% of pairs. The only three in oxides (Ga₂O₃ and ZnO) were all about 0.4 eV too shallow (34 to 71% of their depth). HSE06's gaps of GaN and AlN are 8% too narrow, and the other hybrids' 5 to 16% too wide. Oxides' gaps may be further off.", "relaxation_energies": "Missed. 20 were too large by 0.17 eV on average (53% of the measured mean), as an offset and not a factor, and the other hybrids' were larger still. In GaN about 0.07 eV of that comes from how the measured ones are defined. Changes within a host were good to 28%, and those over 0.1 eV had the right sign in 96% of pairs. Ten phonon energies were 37% too low, largely as they leave out the ions beyond the cell.", "light": "Missed. All 16 energies were too low, by 0.45 eV on average (17%; DD-r²SCAN's missed by 12% and HISS's by 11%) and by up to 1.3 in ZnO, though changes over 0.2 eV within a host all had the right sign. Ten widths in GaN were within 11% on average, but their order was unreliable.", "cross_sections": "Missed badly. 30 of 44 got a value. The 16 that release under three times their relaxation energy were off by a median factor of 10, and by up to 10⁵. The other 14 were off by a median factor of about 6,000, and by up to 10¹⁰ or more, nearly all too low, as were all 7 at attractive centres.", "barriers": "Missed. The cross-sections' own had a value for only 11, which missed by 0.02 eV on average, or as much as their size. Of the 16 classical barriers on the curves, 8 were under 0.1 eV, and the rest were 0.12 to 2.3 eV. So a high barrier or a small cross-section here doesn't show that the real capture is slow."}, "known_error": "A random sample, of 69 levels of 25 defects, was repeated in HSE06 in a cell about twice as large, at one k-point. In gaps over 2 eV the levels moved by 0.3% of the gap on average, the relaxation energies by 1.5% of their mean and the barriers by 5% of theirs. In narrower gaps those were 1.3%, 7% and 27%, the last mostly in a few cases. Cross-sections typically moved under twofold, but at worst by over 10⁵ (in Ge). By the later, fuller set of those repeats, about one in nine distances between the minima, and one in seven Huang–Rhys factors, moved by 10% or more. Searching 26 crossings in all coordinates changed their barriers by about 20% of their mean, and lowered 5 by over 0.1 eV. In a small cell, VASP's HSE06 repeated 172 sums of the two relaxation energies to 0.3% of their mean in the wider gaps, and to 0.5% in the narrower. In one more it ended in another electronic state, and was 55% higher. A barrier that rests on an extended curve is rough. Searching 61 defects again, with three times the random moves, found a lower state at 7 of their 183 stable charges (4%).", "definitions": "Q is the mass-weighted distance along the straight line from the higher charge's minimum (x = 0) to the lower's (x = 1). A charge's relaxation energy is its energy at the other's structure above its own minimum. Its phonon energy is from the cell's curvature along Q about that minimum, and its Huang–Rhys factor counts the phonons in its relaxation. A barrier on the curves is the least classical energy at which the two states meet, with the carrier at its band's edge. Tunnelling or a crossing off the line can make a real activation energy far lower, and a repulsive centre's field adds to it. Marcus's is (released − λ)²/4λ, for the mean relaxation energy λ, where the two are within twofold. A capture is inverted if it releases more than the final charge's relaxation energy. Light's energies are vertical ones, between the level and that band's edge. They're given where they lie in the gap and both charges keep the carrier on the defect, and don't show that it glows. A width is at half height, for a Gaussian. It takes one vibration along the line for all those in the cell, and so is narrower than they would give wherever soft and stiff ones both take part. A cross-section is for direct capture by many phonons alone, into one final structure, and is the coefficient over √(3kT/m), with the density-of-states mass. It leaves out capture through excited or hydrogen-like states, other vibrations, Auger capture and light, so a real one can be far larger. The carrier is taken to be in its band, though many oxides trap holes by themselves. A host's atom between the sites, with an empty site beside it, has sometimes just swung aside by about 1 Å, with its bonds whole. A small v is a vacancy.", "notes_with_values_in_HSE06_unless_they_name_another_method": ["Some of these results are doubtful; see the notes after them."], "band_gap_eV": {"HSE06": 1.14, "DD-r²SCAN": 1.15, "HISS": 1.42, "r²SCAN": 0.77}, "level_above_valence_band_eV": {"HSE06": 0.94, "DD-r²SCAN": 0.95, "HISS": 1.27, "r²SCAN": 0.72}, "distance_between_the_minima_u½Å": {"HSE06": 6.39, "DD-r²SCAN": 6.4, "HISS": 6.48, "r²SCAN": 6.32}, "longest_move_of_an_atom_Å": {"HSE06": 0.82, "DD-r²SCAN": 0.84, "HISS": 0.85, "r²SCAN": 0.83}, "states": [{"charge": -1, "net_spin_μB": 1, "structure_in_HSE06": "A 4-fold site of Si is empty.", "relaxation_energy_eV": {"HSE06": 0.22, "DD-r²SCAN": 0.21, "HISS": 0.37, "r²SCAN": 0.12}, "phonon_energy_meV": {"HSE06": 15, "DD-r²SCAN": 15, "HISS": 17, "r²SCAN": 14}, "Huang_Rhys_factor": {"HSE06": 15.0, "DD-r²SCAN": 14.0, "HISS": 22.0, "r²SCAN": 8.8}}, {"charge": -2, "net_spin_μB": 0, "structure_in_HSE06": "One Si lies between the sites, with 6 Si at 2.65 Å. A 4-fold site of Si is empty, 1.18 Å from the Si. A 4-fold site of Si is empty, 1.18 Å from the Si. The two empty sites are 2.36 Å apart.", "relaxation_energy_eV": {"HSE06": 0.38, "DD-r²SCAN": 0.4, "HISS": 0.34, "r²SCAN": 0.37}, "phonon_energy_meV": {"HSE06": 19, "DD-r²SCAN": 19, "HISS": 19, "r²SCAN": 18}, "Huang_Rhys_factor": {"HSE06": 21.0, "DD-r²SCAN": 22.0, "HISS": 18.0, "r²SCAN": 20.0}}], "electron_capture": {"reaction": "v_Si(-1) + e⁻ → v_Si(-2)", "centre": "repulsive", "energy_released_eV": {"HSE06": 0.2, "DD-r²SCAN": 0.2, "HISS": 0.15, "r²SCAN": 0.05}, "barrier_on_the_curves_eV": {"HSE06": 0.08, "DD-r²SCAN": 0.08, "HISS": 0.1, "r²SCAN": 0.1}, "Marcus's_barrier_eV": {"HSE06": 0.01, "DD-r²SCAN": 0.01, "HISS": 0.03}, "absorbed_light_that_frees_the_carrier_eV": {"HSE06": 0.42, "DD-r²SCAN": 0.41, "HISS": 0.51, "r²SCAN": 0.18}, "direct_multiphonon_cross_section_at_300_K_cm²": {"HSE06": 7.5e-18, "DD-r²SCAN": 6.8e-18, "HISS": 3.1e-18, "r²SCAN": 9.1e-19}, "its_range_among_the_hybrids_in_decades": 0.4, "in_HSE06": {"coupling_eV_per_u½Å": 0.0047, "coupling_taken_at": "v_Si(-2)", "Sommerfeld_factor_at_300_K": 0.034, "coefficient_at_300_K_cm³_per_s": 1.6e-10, "cross_section_cm²": {"150 K": 2.5e-19, "450 K": 2.3e-17}, "its_activation_energy_near_300_K_eV": 0.09}}, "hole_capture": {"reaction": "v_Si(-2) + h⁺ → v_Si(-1)", "centre": "attractive", "energy_released_eV": {"HSE06": 0.94, "DD-r²SCAN": 0.95, "HISS": 1.27, "r²SCAN": 0.72}, "barrier_on_the_curves_eV": {"HSE06": "not found, as the level stops moving", "DD-r²SCAN": "not found, as the level stops moving", "HISS": "not found, as the level stops moving", "r²SCAN": "not found, as the level stops moving"}, "Marcus's_barrier_eV": {"HSE06": 0.34, "DD-r²SCAN": 0.34, "HISS": 0.6}, "emitted_light_eV": {"HSE06": 0.72, "DD-r²SCAN": 0.74, "HISS": 0.9, "r²SCAN": 0.6}, "its_width_at_0_K_eV": {"HSE06": 0.04, "DD-r²SCAN": 0.04, "HISS": 0.05}, "no_cross_section": "The curves give none."}, "agreement_between_methods": {"the_level_lies": {"in the gap's upper half": "HSE06, DD-r²SCAN, HISS and r²SCAN"}, "the_electron's_capture_is": {"not inverted": "HSE06, DD-r²SCAN, HISS and r²SCAN"}, "the_hole's_capture_is": {"inverted": "HSE06, DD-r²SCAN, HISS and r²SCAN"}, "range_of_λ_among_the_hybrids_as_percent_of_its_mean": 17}, "atoms_in_HSE06": {"orbital_that_takes_the_carrier": "By Löwdin's projections at x = 0.43 and one k-point, which can make like atoms differ, it has 25% on Si4 (mostly p) and 24% on Si3 (mostly p), and 9% on the half of the atoms that is furthest from the defect.", "bonds_and_near_distances_that_change_most_Å_from_-1_to_-2": ["Si1–Si4 3.478 → 2.652", "Si3–Si1 3.476 → 2.651", "Si6–Si1 2.378 → 2.652", "Si1–Si7 2.378 → 2.651", "Si3–Si4 3.372 → 3.555", "Si1–Si2 2.788 → 2.651", "Si1–Si5 2.525 → 2.651", "Si3–Si2 3.476 → 3.555", "Si2–Si4 3.478 → 3.555"], "shortest_distances_between_a_vacancy's_neighbours_Å": ["Si–Si 2.79 → 2.65 (3.85 in the perfect crystal)", "Si–Si 3.48 → 2.65 (3.85 in the perfect crystal)", "Si–Si 3.48 → 2.65 (3.85 in the perfect crystal)", "Si–Si 3.37 → 3.56 (3.85 in the perfect crystal)", "Si–Si 3.48 → 3.55 (3.85 in the perfect crystal)", "Si–Si 3.48 → 3.56 (3.85 in the perfect crystal)"], "columns": "atom | place at x = 0, in Å from the defect's middle | move to x = 1, in Å | moments at x = 0 and 1, in μB", "nearest_atoms": ["Si1 | -0.98 0.99 1.38 | 0.30 -0.30 -0.70 | 0.03 0.00", "Si2 | 0.99 -0.98 1.38 | 0.14 -0.14 0.01 | 0.03 0.00", "Si3 | -1.19 -1.19 -1.32 | -0.20 0.07 0.20 | 0.23 0.00", "Si4 | 1.19 1.19 -1.32 | -0.07 0.20 0.20 | 0.23 0.00", "Si5 | -2.49 2.49 0.03 | 0.00 0.00 -0.05 | 0.00 0.00", "Si6 | -2.66 -0.04 2.73 | 0.17 0.01 -0.24 | 0.01 0.00", "Si7 | 0.04 2.66 2.73 | -0.01 -0.17 -0.24 | 0.01 0.00"]}, "curves_in_HSE06": {"columns": "x | Q in u½Å | the cell's energy in eV above its own minimum, of v_Si(-1) | of v_Si(-2). Brackets mark a point that the curve leaves out, as one charge's electrons are changing their state there or before it, and a dash one that wasn't obtained.", "points": ["-1.27 | -8.14 | 2.568 | 3.147", "-0.94 | -5.98 | 1.390 | 1.975", "-0.63 | -4.06 | 0.618 | 1.166", "-0.37 | -2.34 | 0.191 | 0.687", "0.00 | 0.00 | 0.000 | 0.384", "0.14 | 0.91 | 0.019 | 0.335", "0.29 | 1.83 | 0.062 | 0.295", "0.43 | 2.74 | 0.108 | 0.243", "0.57 | 3.65 | 0.144 | 0.174", "0.71 | 4.57 | 0.170 | 0.096", "0.86 | 5.48 | 0.189 | 0.029", "1.00 | 6.39 | 0.218 | 0.000", "1.33 | 8.50 | 0.504 | 0.250", "1.49 | 9.55 | 0.873 | 0.628", "1.70 | 10.88 | 1.640 | 1.412", "1.92 | 12.27 | (2.792) | 2.575"]}, "host_crystal": {"primitive_cell_Å": ["0.0000 2.7221 -2.7221", "-2.7221 -2.7221 0.0000", "0.0000 2.7221 2.7221"], "supercell_matrix": [[-3, -6, -3], [-3, 0, 3], [-3, 0, -3]], "nearest_image_Å": 16.3, "means_over_directions_in_HSE06": {"optical_permittivity": 11.22, "static_permittivity": 11.2}, "masses_of_one_band_and_valley_in_HSE06": {"electron": {"density_of_states": 0.32, "harmonic_mean": 0.26}, "hole": {"density_of_states": 0.57, "harmonic_mean": 0.22}}}, "notes_on_the_results": {"notes_with_values_in_HSE06_unless_they_name_another_method": ["The search's lowest v_Si(-1) in HSE06 had three unpaired electrons. A distorted one with a single unpaired electron was chosen by hand instead, as the likelier real state.", "At the other charge's structure v_Si(-2) has a lower electronic state than the one whose values are given: by 0.07 eV in DD-r²SCAN (net spin 2 μB) and 0.05 eV in r²SCAN (net spin 1 μB).", "In HSE06, DD-r²SCAN, HISS and r²SCAN the level stops moving along the line before it reaches the valence band. An excited state, which an extended curve may follow, or other motions could still take it there, so this doesn't show that holes are captured slowly.", "In HSE06, DD-r²SCAN and HISS the carrier moves to other atoms on the way to the valence band, and the curves follow it. Its first orbital might still reach the band.", "In HSE06, DD-r²SCAN, HISS and r²SCAN an atom moves by over 0.6 Å, so one straight vibration describes the change only roughly."]}, "run_times": ["HSE06 relaxation and search for lower electronic states in our DFT code, 2 runs (215 atoms): 40 to 72 s each on one H200.", "HSE06 relaxation and search for lower electronic states in our DFT code (215 atoms): 32 s on one H100.", "HSE06 in our DFT code: both charges' relaxations, the points of both curves, and the searches for lower electronic states (215 atoms): 298 s on one H200.", "HSE06 relaxation of the perfect supercell, and band edges in the primitive cell, in our DFT code (216 atoms): 23 s on one H200.", "HSE06 electron–phonon couplings with the band edges in our DFT code (215 atoms): 201 s on one H200.", "DD-r²SCAN in our DFT code: both charges' relaxations, the points of both curves, and the searches for lower electronic states (215 atoms): 560 s on one H200.", "DD-r²SCAN relaxation of the perfect supercell, and band edges in the primitive cell, in our DFT code (216 atoms): 19 s on one H200.", "HISS in our DFT code: both charges' relaxations, the points of both curves, and the searches for lower electronic states (215 atoms): 387 s on one H200.", "HISS relaxation of the perfect supercell, and band edges in the primitive cell, in our DFT code (216 atoms): 29 s on one H100.", "r²SCAN in our DFT code: both charges' relaxations, the points of both curves, and the searches for lower electronic states (215 atoms): 1,990 s on 32 vCPUs (AMD EPYC).", "r²SCAN relaxation of the perfect supercell, and band edges in the primitive cell, in our DFT code (216 atoms): 36 s on 32 vCPUs (AMD EPYC)."]}